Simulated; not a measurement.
{"step": "Rh(CH3CH(CH2)CH3)F3* → Rh(CH3CH(CH2)CH3)F2* + F*", "abbreviations": {"CH3CH(CH2)CH3": "isobutyl, C4H9"}, "face": "RhAl(110)", "about": "Part of a network of reactions for the thermal atomic layer deposition of RhAl on itself. The slab was cut from the crystal at rev-vdW-DF2's lattice (a = 2.990 Å), and is 6.4 Å thick, with its lowest 50% of atoms held and Al and Rh outermost. In rev-vdW-DF2 it had the lowest surface energy of 8 endings of 5 low-index faces that aren't polar, each in its smallest cell, at chemical potentials midway between those of the film's equilibria with its two neighbouring solids. In rev-vdW-DF2's tests of this slab with Cl, CO and an adatom, a finer k-mesh than the energies' moved an energy of adsorption by up to 0.04 eV (2.3%), a wider cell (where the site was the same) by 0.009 eV (0.5%), and more held layers by 0.06 eV (3.7%), where the percentages are of those energies' mean size.", "method": "Plane-wave PAW DFT in our DFT code. rev-vdW-DF2 made the structures and vibrations, from starts that learned potentials proposed, and r²SCAN+rVV10, optB88-vdW and RPBE are single points on those structures. optB88-vdW is close kin to rev-vdW-DF2, so their agreement shows little, and RPBE has no dispersion, so it binds large fragments too weakly. A star marks what is adsorbed. Each fragment is alone in its cell on a clean face, where a film that grows is crowded and rough. Energies are electronic, with no zero-point energy unless they say so. The slab is Al32Rh32, with its lowest 32 atoms held, in a cell of 1.01 nm² by 25 Å, with a dipole correction. Its k-mesh is 2×2 shifted for structures and 3×3 for energies, which are extrapolated from a Gaussian smearing of 0.2 eV. Each energy had a search for lower electronic states. rev-vdW-DF2's also tested for a magnet, and the other methods have spin only where it found one. Wavenumbers are with the slab held still, so by the reduced mass the stretch of a bond to one of its atoms is too low, by up to about half where that atom is much the lighter. Reactants and products are each at their lowest found, and apart, from runs that aren't among those timed here. Atoms count as bonded within 1.22 times the sum of their covalent radii plus 0.1 Å, and hollows of different stacking aren't told apart.", "search": "The learned potential PET-MAD began 18 scans and 40 guesses with the bonds half made, and refined the lowest, which it also tried at 24 other places. Another learned potential climbed from 32 copies of the lowest tops. DFT tried 3 of the lowest paths, and a lower one may exist. Moves between sites and conformers are taken to be faster than the step. One calculator jumped between all these structures, which is the likely cause of any warning on its trajectory's energy.", "known_errors": ["Against 15 barriers of small molecules on Ru, Rh, Ir and NiAl, derived from measurements (three are those of functionals that match molecular beams, one of them RPBE), the mean absolute error was 0.41 eV (46% of the mean size) in rev-vdW-DF2, 0.50 (55%) in r²SCAN+rVV10, 0.35 (39%) in optB88-vdW and 0.16 (18%) in RPBE. On average rev-vdW-DF2 put the 7 from the gas 0.56 eV (77%) too low, the 5 splittings on the surface 0.29 eV (31%) too low and the 3 recombinations 0.28 eV (22%) too high. In rev-vdW-DF2, 29 differences between them of over 0.2 eV (0.87 on average) were 58% off, and 86% had the right sign. So rev-vdW-DF2 missed our pass mark (0.2 eV and 25%, with differences under 50% off and 85% right in sign). RPBE met it. Trends between faces are barely tested. No measured case had a halogen, a precursor or a large ligand, or was on Mo or a silicide.", "In all 26 whole reactions that were checked against tabulated enthalpies (of metal halides, carbonyls and RuO₄), all four methods put the way from the gaseous precursor to the film too far uphill, by a mean 1.6 to 1.9 eV a molecule (47% to 57% of the mean size). Their spread doesn't show this error, and how it's shared among the steps is unknown.", "A random 162 steps were searched again on PET-MAD alone, about three times as hard and from another seed. In rev-vdW-DF2 its top was over 0.1 eV lower (about 14% of a typical barrier) in 24, and that much higher in 11. Only 10 of the lower ones were converged saddles that lead to the products, and those were at most 0.5 eV lower.", "As a test of the program alone, VASP made r²SCAN+rVV10 single points on the same structures for 1099 steps of smaller fragments without spin. Its barriers differed from our DFT code's by a mean 0.004 eV (0.6% of their mean size), and by at most 0.03."], "outcome": "The top is a saddle that was converged on DFT's forces, with a negative curvature along its mode. DFT relaxations from its two sides gave the structures before and after it. Those could stop at 0.05 eV/Å, so either may be a shelf and no true minimum.", "top_above_the_reactants_eV": {"rev-vdW-DF2": 0.35, "r²SCAN+rVV10": 0.43, "optB88-vdW": 0.35, "RPBE": 0.27, "range": "0.16 eV, 46% of their mean size (0.08 eV without RPBE)"}, "reaction_energy_eV": {"rev-vdW-DF2": -0.07, "r²SCAN+rVV10": -0.06, "optB88-vdW": -0.03, "RPBE": -0.42, "range": "0.39 eV, 269% of their mean size (0.04 eV without RPBE)", "signs": "too near zero to tell"}, "rates": {"about": "By transition-state theory, at kT/h over the highest in free energy of the top and the two sides, with no tunnelling, diffusion or count of equivalent paths. Where two fragments meet, a constant is per site, and is to be multiplied by both coverages. The adsorbate's atoms vibrate harmonically on a rigid slab, with imaginary modes and those under 50 cm⁻¹ raised to that, which understates the entropy of what is loosely bound.", "°C": [200, 300, 400], "forward": {"rev-vdW-DF2_zero_point_change_to_the_top_eV": -0.02, "rev-vdW-DF2_prefactor_over_the_top_at_300_°C_per_s": "2.0e+13", "log10_rate_constant_per_s": {"rev-vdW-DF2": [9.8, 10.4, 10.9], "r²SCAN+rVV10": [8.8, 9.7, 10.2], "optB88-vdW": [9.8, 10.4, 10.9], "RPBE": [10.5, 11.1, 11.4], "range": [1.7, 1.4, 1.2], "range_without_RPBE": [1.0, 0.7, 0.7]}}, "backward": {"rev-vdW-DF2_zero_point_change_to_the_top_eV": -0.06, "rev-vdW-DF2_prefactor_over_the_top_at_300_°C_per_s": "1.2e+12", "log10_rate_constant_per_s": {"rev-vdW-DF2": [8.2, 8.9, 9.4], "r²SCAN+rVV10": [7.4, 8.3, 8.9], "optB88-vdW": [8.7, 9.3, 9.8], "RPBE": [5.2, 6.4, 7.3], "range": [3.5, 2.9, 2.5], "range_without_RPBE": [1.3, 1.0, 0.9]}}}, "in_rev-vdW-DF2": {"apart": {"Rh(CH3CH(CH2)CH3)F3*": "Rh to 1 Rh; F to 1 Al (×3)", "Rh(CH3CH(CH2)CH3)F2*": "Rh to 2 Al and 2 Rh; F to 1 Al (×2)", "F*": "F to 1 Al"}, "along_the_path": {"before": {"eV_against_the_top_on_the_structures_mesh": -0.34, "parting_Rh1–F16_Å": 2.33, "bonded": "Rh to 1 Rh; F to 1 Al (×3)"}, "top": {"eV_against_the_top_on_the_structures_mesh": 0.0, "parting_Rh1–F16_Å": 3.47, "bonded": "Rh to 1 Rh; F to 1 Al (×2); F to 2 Al"}, "after": {"eV_against_the_top_on_the_structures_mesh": -0.02, "parting_Rh1–F16_Å": 3.81, "bonded": "Rh to 1 Rh; F to 1 Al (×2); F to 2 Al"}}, "at_the_top": {"bonds_to_the_slab_Å": {"Rh1–Rh(s)": [2.51], "F15–Al(s)": [1.82], "F16–Al(s)": [1.83, 2.25], "F17–Al(s)": [1.82]}, "own_bonds_Å": {"Rh1–C2": 2.0, "C2–C5": 1.52, "C5–C7": 1.53, "C5–C11": 1.53, "Rh1–F15": 2.11, "Rh1–F17": 2.11}, "bader_charge_e": -2.07, "bader_charges_e": {"Rh1": 0.52, "C2": -0.09, "C5": 0.06, "C7": 0.02, "C11": 0.01, "F15": -0.82, "F16": -0.92, "F17": -0.81}, "work_function_eV": {"clean": 5.05, "with_it": 4.74}, "d_band_centre_of_the_bonded_atoms_when_clean_eV": -1.61, "largest_move_of_a_slab_atom_Å": 0.45, "wavenumbers_cm-1": "82i 42 47 61 67 79 97 129 150 166 182 194 221 254 303 343 350 367 384 386 396 417 582 677 812 889 920 938 961 1051 1119 1142 1157 1223 1255 1340 1358 1378 1425 1429 1443 1457 2484 2825 2892 2903 2935 2970 2989 2993 3049", "structure_Å": "Rh1 0.00 0.00 2.26; C2 0.08 -1.82 3.09; H3 0.30 -1.48 4.13; H4 0.99 -2.31 2.70; C5 -1.12 -2.74 3.05; H6 -1.53 -2.74 1.99; C7 -2.27 -2.33 3.97; H8 -3.14 -2.99 3.83; H9 -1.95 -2.42 5.02; H10 -2.58 -1.29 3.80; C11 -0.68 -4.18 3.35; H12 -1.54 -4.87 3.29; H13 0.10 -4.53 2.66; H14 -0.27 -4.25 4.37; F15 -2.10 0.11 2.11; F16 -0.12 3.36 1.41; F17 2.11 -0.03 2.19; Rh(s) 0.01 -0.02 -0.25; Al(s) -2.57 0.03 0.35; Al(s) 0.84 4.84 0.00; Al(s) -0.86 2.43 0.02; Al(s) 2.61 -0.07 0.44"}}, "run_times": ["a search for a fragment's poses with the learned potential PET-MAD (81 atoms): 554 s on 16 vCPUs (AMD EPYC).", "a search for a step's saddles with the learned potential PET-MAD (81 atoms): 928 s on 16 vCPUs (AMD EPYC).", "rev-vdW-DF2 search for a saddle and its ends in our DFT code, with the learned potential PET-MAD choosing the steps (81 atoms): 474 s on 16 vCPUs (AMD EPYC).", "rev-vdW-DF2 relaxation of a slab in our DFT code (64 atoms): 21 s on 16 vCPUs (AMD EPYC).", "rev-vdW-DF2 single point on a slab in our DFT code, with a search for lower electronic states, 3 runs (64 to 81 atoms): 12 to 243 s each on 16 vCPUs (AMD EPYC).", "r²SCAN+rVV10 single point on a slab in our DFT code, with a search for lower electronic states, 2 runs (64 to 81 atoms): 72 to 164 s each on 16 vCPUs (AMD EPYC, Intel Xeon).", "optB88-vdW single point on a slab in our DFT code, with a search for lower electronic states, 2 runs (64 to 81 atoms): 21 to 42 s each on 16 vCPUs (AMD EPYC).", "RPBE single point on a slab in our DFT code, with a search for lower electronic states, 2 runs (64 to 81 atoms): 18 to 32 s each on 16 vCPUs (AMD EPYC).", "searches for saddles and their ends with a learned potential, and not DFT (81 atoms): 23 s on one shared H100.", "rev-vdW-DF2 force constants of an adsorbate by finite differences in our DFT code, 3 runs (81 atoms): 431 to 896 s each on 16 vCPUs (AMD EPYC, Intel Xeon)."]}